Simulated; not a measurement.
{"formula": "La9Ru4In5", "space_group": "I4/mmm", "property": "dilute substitutional solute", "of": {"solute": "Si"}, "method": {"name": "r²SCAN supercell, relaxed in a fixed cell and corrected for its strain", "program": "dft", "known_error": "In pure non-magnetic metals, plain r²SCAN missed 22 measured heats of solution by 0.13 eV on average and up to 0.5, 32 changes of volume by 0.6 Å³ and up to 3.8, with transition metals' the worst, and 18 bindings with a vacancy by 0.07 eV and up to 0.2, and all three heats at saturation were 0.3 to 0.7 eV too high; no compound was checked."}, "notes": ["One atom of Si took the place of one of In or Ru or La in a supercell of 54 atoms that repeats every 10.9 Å, and the atoms were relaxed in the fixed cell. Each of five unlike sites was calculated.", "An element's sites are numbered in the order in which the structure lists them."], "structure": {"cell": {"a": 10.884, "c": 8.368}, "sites": [["La", "2a", 0, 0, 0], ["La", "16n", 0, 0.2788, 0.3011], ["Ru", "8i", 0.3484, 0, 0], ["In", "2b", 0, 0, 0.5], ["In", "8h", 0.2196, 0.2196, 0]], "relaxed_in": "r²SCAN", "starting_structure": "a calculated one from the Open Quantum Materials Database"}, "values": {"replaces": "In", "site": ["In", "8h", 0.2196, 0.2196, 0], "heat_of_solution_from_its_element_eV": -1.1, "chemical_potential_of_the_replaced_atom_for_that_heat_from_its_element_eV": -0.9, "heat_of_solution_at_saturation_eV": 0.85, "change_of_volume_Å3_per_solute_atom": -8.4}, "ground_state": {"method": "r²SCAN", "program": "dft", "energy_above_hull_meV_per_atom": 0, "magnetic_order": "none"}, "notes_on_the_results": {"notes": ["Its heat of solution on In2 is −1.10 eV, counted from Si (space group Fd-3m), so dissolving it gives off heat. That is for the growth of the host that favours the solute most, with a chemical potential, counted from the element at 0 K, of −0.90 eV for In, in equilibrium with solid La₃RuIn from OQMD and solid La₅Ru₃In₂ (structure by analogy). The heat would be −0.72 eV on Ru, −0.72 eV on In1, 0.73 eV on La2 and 0.94 eV on La1, in the growth that favours each. So those differences needn't be site preferences. The Si prefers the site of In2 to that of Ru by 0.46 eV where the host is grown poorest in In, the site of In2 to that of Ru by 0.34 eV where it is poorest in Ru, and the site of In2 to that of Ru by 0.60 eV where it is poorest in La. At saturation the heat on In2 is 0.85 eV, with chemical potentials, counted from the elements at 0 K, of −1.91 eV for Si and −0.86 eV for In, in equilibrium with solid La₃RuIn from OQMD, solid La₈Ru₃In₇ (structure by analogy) and solid LaRu₂Si₂ from the Materials Project. That heat depends on how stable solid La₃RuIn and solid La₈Ru₃In₇ really are, for which only a predicted structure was used. The higher the heat at saturation, the less dissolves.", "With the Si on In2, relaxing moves the nearest atoms: 2 Ru by 0.29 Å inwards. The Si ends 0.16 Å off the site, and as nearest neighbours has 2 Ru at 2.45 Å. By the cell's stress and the host's bulk modulus, each atom of Si would shrink the crystal by 8.4 Å³, or 31% of a mean atom's volume. This state has no moments, and no run started with one on the solute.", "On Ru the Si would change the volume by +6.4 Å³, ends 1.16 Å off the site, and has 1 Ru at 2.41 Å. On In1 it would change the volume by −11.2 Å³, and has 8 La at 3.27 Å. On La2 it would change the volume by −5.6 Å³, ends 1.15 Å off the site, and has 3 Ru at 2.34 to 2.44 Å. On La1 it would change the volume by −0.3 Å³, ends 1.15 Å off the site, and has 1 Ru at 2.63 Å, 2 In at 2.80 Å and 2 La at 3.10 Å.", "No site between the atoms was calculated. Each cell was relaxed again after the Si had been pushed 0.3 Å off its place, so that no symmetry could hold it. That lowered the cell's energy by 0.47 eV for the lone Si on La1, and the results above are for that form. A lower form may still have been missed. Zero-point motion and the entropy of vibrations are left out."]}, "run_times": {"this_property": ["Choice of a supercell: 3 s on 16 vCPUs (AMD EPYC).", "r²SCAN single point, 17 runs: from 43 s (54 atoms, 16 k-points, spin-polarised) to 7.2 min (54 atoms, 147 k-points) on 16 vCPUs (Intel Xeon), summing to 58 min.", "r²SCAN single point (54 atoms, 147 k-points): 5.1 min on 32 vCPUs (Intel Xeon).", "r²SCAN relaxation in a fixed cell, 16 runs (54 atoms, 16 k-points): from 35 s (5 steps) to 5.0 min (10 steps) on 16 vCPUs (Intel Xeon), summing to 34 min.", "Together these used 27 vCPU-hours.", "Its runs, timed or not, include those on the perfect crystal, but not any shared ones behind its elements' energies and its competing phases."]}}